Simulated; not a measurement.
{"formula": "Y2Pt3AuAl4", "space_group": "P-4m2", "property": "Mössbauer parameters", "of": {"nucleus": "197Au"}, "method": {"name": "r²SCAN", "program": "dft", "known_error": "Those of linear gold(I) were 11 to 38% too small, and those of square-planar gold(III) up to 1.9 mm/s off, most of all where the measured one is near zero."}, "notes": ["Spin–orbit coupling is left out, which can move the gradients at and beside Pt and Au. In our tests it moved some heavy elements' by next to nothing, and Bi's in Bi₂Se₃ by over half.", "The line was fitted to shifts from −1.47 to +2.45 mm/s, so one outside that range may be further off."], "values": {"sites": {"Au": {"isomer_shift_mm_per_s": null, "quadrupole_splitting_mm_per_s": 0.3, "Vzz_1e21_V_per_m2": 2.86, "asymmetry": 0, "Vzz_axis": "along c"}}}, "structure": {"cell": {"a": 4.243, "c": 10.339}, "sites": [["Y", "2g", 0, 0.5, 0.2557], ["Pt", "1a", 0, 0, 0], ["Pt", "2g", 0, 0.5, 0.6326], ["Au", "1b", 0.5, 0.5, 0], ["Al", "1c", 0.5, 0.5, 0.5], ["Al", "1d", 0, 0, 0.5], ["Al", "2g", 0, 0.5, 0.8667]], "relaxed_in": "r²SCAN", "starting_structure": "a calculated one from the Alexandria database"}, "ground_state": {"method": "r²SCAN", "program": "dft", "energy_above_hull_meV_per_atom": 37, "magnetic_order": "none"}, "notes_on_the_results": {"notes": ["The parameters are for atoms at rest. Velocities are for the γ ray of 77.3 keV. The splitting has the sign of eQVzz, for the ground level's tabulated quadrupole moment Q of +547 mb (Stone, IAEA, INDC(NDS)-0833, 2021).", "At Au the isomer shift comes out as +3.93 mm/s.", "At Au, a coarser mesh of k-points changes the quadrupole splitting by 0.06 mm/s.", "By Löwdin's projections in the DFT code, Au's d orbitals hold 9.57 electrons, and dxy + dx²−y² − (dxz + dyz)/2 − dz² is 0.00, with z along the axis of Vzz. These counts move charge from anions to cations, so they compare only between sites with like neighbours, and to about 0.03 electron. A positive imbalance makes Vzz more positive, but uneven p orbitals, which aren't counted, often outweigh it.", "The isomer shift is against a source in Pt, from the density at the nucleus by a straight line that is fitted to the measured shifts of 12 sites. It misses those by nearly a fifth of their range, so the shift isn't given as a value."]}, "run_times": {"this_property": ["r²SCAN single point with electric field gradients (10 atoms, 2,250 k-points): 64 s on 4 vCPUs (Intel Xeon).", "r²SCAN single point with electric field gradients on a coarser k-mesh as a check (10 atoms, 968 k-points): 82 s on 4 vCPUs (Intel Xeon).", "r²SCAN single point (10 atoms, 486 k-points): 35 s on 4 vCPUs (AMD EPYC).", "Together these used 12 vCPU-minutes."]}}